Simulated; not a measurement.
{"formula": "Na14Mg2Te9", "space_group": "P-3", "property": "point defect", "of": {"defect": "Ca on Na's site", "site": ["Na", "6g", 0.0241, 0.3498, 0.0891]}, "method": {"name": "HSE06 supercell at one k-point, with the atoms held where r²SCAN+rVV10 left them after a search in PBEsol, and corrected for its size", "program": "VASP 6.6.1, with our DFT code for the band gap and the permittivities, and pydefect 0.10.1 for the correction"}, "notes": ["Only the nearest neighbours are listed, so longer bonds may be left out.", "The remaining notes are on the crystal's structure and ground state.", "The gap in r²SCAN+rVV10 is typically 20 to 30% too narrow, by our tests.", "With spin–orbit coupling a gap in r²SCAN+rVV10 is usually too narrow, so it needn't be nearer the real one than the gap without."], "caution": "Some of these results are doubtful; see the notes after them.", "values": {"host_band_gap_eV": 3.03, "stable_charges": [1, 0], "transition_levels": [{"charges": "+1/0", "above_valence_band_eV": 2.95, "below_conduction_band_eV": 0.08, "kind": "shallow donor"}]}, "structure": {"cell": {"a": 8.786, "c": 12.303}, "sites": [["Na", "2c", 0, 0, 0.251], ["Na", "6g", 0.0241, 0.3498, 0.0891], ["Na", "6g", 0.0538, 0.682, 0.4078], ["Mg", "2d", "1/3", "2/3", 0.7422], ["Te", "1a", 0, 0, 0], ["Te", "2d", "1/3", "2/3", 0.9715], ["Te", "6g", 0.0465, 0.6938, 0.6629]], "relaxed_in": "r²SCAN+rVV10", "starting_structure": "a calculated one from the Alexandria database"}, "ground_state": {"method": "r²SCAN+rVV10", "program": "our DFT code", "energy_above_hull_meV_per_atom": 7, "magnetic_order": "none"}, "notes_on_the_results": {"notes": ["Charges from +1 to −1 were calculated, in a supercell of 75 atoms whose images lie 15.1 Å apart. There, at one mean-value k-point, away from Γ, VASP relaxed twelve defect structures with PBEsol, and then, with r²SCAN+rVV10, the best at each charge that the defect held. A relaxation stops, often at its first step in the second functional, once it is predicted to gain under 4 meV more in the first or 8 meV in the second, and that gain is counted. One that runs out of steps may have up to 50 meV left. The size correction (after Kumagai and Oba) uses a static permittivity of 6.5 to 6.7 by axis. Of three sites it is on the one that is lowest at a charge of +1, by 0.05 and 0.07 eV in PBEsol. Its other charges were started only there, and on another site its levels may differ.", "VASP then ran HSE06 on two of the defect's structures and on the perfect cell, with the atoms held. Those are the states that were stable in r²SCAN or might become so, and the hybrid hasn't tested any other charge. The valence-band top is the perfect cell's highest level, moved by r²SCAN's step from its k-point to the true top, and the gap of 3.0 eV is HSE06's by our DFT code. These values leave out spin–orbit coupling, which narrows the ground state's gap by 0.23 eV.", "As the Fermi level rises through the gap, the defect's charge goes from +1 to 0. (+1/0) is shallow: no deeper state of its electron was found, and a hydrogen-like model with a calculated band mass of 0.25 free-electron masses binds it by roughly 0.077 eV. No negative state was found to be stable in the gap.", "Counting from the valence-band top, the study from r²SCAN+rVV10's energies, in the same gap, has (+1/0) shallow, about 0.077 eV from the conduction-band bottom by a hydrogen-like model.", "At a charge of +1, it has 4 Te at 3.09 Å, 4 Na at 3.70 to 3.84 Å and 1 Mg at 3.77 Å, where Na had 4 Te at 3.10 to 3.17 Å, 4 Na at 3.58 to 3.70 Å and 1 Mg at 3.71 Å.", "In HSE06 some of the charge is in a band at a charge of 0, so that state is left out.", "At a charge of −1 the extra electrons spread widely from each of the search's usual starting structures that settled in PBEsol, whose conduction band lies too low. So four distorted starting structures were relaxed again at a k-point where that band lies 0.46 eV higher. None gave a settled structure with those electrons localised in the gap. A DX centre isn't ruled out.", "These further numbers aren't settled. A state at a charge of 0 isn't counted, since some of the charge is in a band. If it is counted, then by HSE06's own states, at +1 and 0, (+1/0) lies 0.15 eV inside the conduction band. The energy of so spread an electron depends on the cell. At its one k-point, the perfect crystal's lowest empty level lies 0.49 eV above the conduction-band bottom, and the electron gains up to 0.05 eV by exchange with itself.", "A shallow level's depth isn't the hybrid's own, since the model takes its mass and permittivity from the study in r²SCAN. HSE06 often makes so wide a gap too narrow, by a few tenths of an eV or, in the widest, by over 2 eV, so levels may lie further from one edge or both than is given, and one just inside the true gap may be missed.", "The remaining notes are on the crystal's structure and ground state.", "The ground state's band edges weren't searched for again with spin–orbit coupling, so its gap with that may be too wide."], "on_the_method": {"known_error": "Twenty donors' levels were 0.13 eV from measured ones on average, but the eight deeper than 0.1 eV were 0.3 off and the worst 1.2."}}, "run_times": {"this_property": ["Our DFT code, r²SCAN single point (25 atoms, 18 k-points): 22 s on 4 vCPUs (Intel Xeon).", "Our DFT code, r²SCAN single point (25 atoms, 48 k-points): 14 s on 16 vCPUs (Intel Xeon).", "Our DFT code, r²SCAN single point with band energies, 3 runs (25 atoms): from 15 s (24 k-points, bands at 4 k-points) to 28 s (18 k-points, bands at 37 k-points) on 16 vCPUs (Intel Xeon), summing to 67 s.", "Our DFT code, HSE06 single point with band energies (25 atoms, 18 k-points, bands at 2 k-points): 3.5 min on 32 vCPUs (Intel Xeon).", "Our DFT code, r²SCAN DFPT Γ-point phonons, permittivity and Born charges with their ground state (25 atoms, 18 k-points, further k-points of its own for the field's response): 3.1 min on 16 vCPUs (Intel Xeon).", "pydefect, finite-size charge corrections, 12 runs: 2 s each on 4 vCPUs, summing to 24 s.", "Its runs, timed or not, include those on the perfect crystal, and the semilocal search for the defect's structures."]}}